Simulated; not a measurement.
{"formula": "Co2Ru2Ir5", "space_group": "P-1", "property": "electric field gradients and quadrupole couplings", "method": {"name": "r²SCAN", "program": "dft", "known_error": "These runs use the DFT code's usual PAW data, as the ground state did."}, "notes": ["The gradients are for atoms at rest. Vzz is the tensor's principal value of largest size. A coupling is the size of eQVzz/h, for the isotope's tabulated quadrupole moment Q (Stone, IAEA, INDC(NDS)-0833, 2021). A site's number counts its element's sites in the structure's order.", "Spin–orbit coupling is left out, which can move the gradients at and beside Ir. In our tests it moved some heavy elements' by next to nothing, and Bi's in Bi₂Se₃ by over half.", "The gradients are those of the magnetic state, whose order, uneven filling of the orbitals or slight distortion can give a site a gradient or an asymmetry that the structure's symmetry forbids. Where it makes a site's atoms differ, the largest is given. An NQR line leaves out the hyperfine field of that order, which would split it.", "The remaining notes are on the crystal's structure and ground state.", "r²SCAN puts the magnetic metals Cr, Fe and Co too low in energy beside many of their compounds, so one that has been made can seem unstable, most of all where that element is among its competing phases.", "r²SCAN can give a metal moments that are too large, or that the real one lacks, and can choose the wrong order."], "caution": "Some of these results are doubtful; see the notes after them.", "values": {"sites": {"Co": {"Vzz_1e21_V_per_m2": -1.29, "asymmetry": 0.89, "isotope": "59Co", "quadrupole_coupling_size_MHz": 13.1, "highest_NQR_line_MHz": 2.57}, "Ru": {"Vzz_1e21_V_per_m2": 1.77, "asymmetry": 0.05, "isotope": "101Ru", "quadrupole_coupling_size_MHz": 19.7, "highest_NQR_line_MHz": 5.89}, "Ir1": {"Vzz_1e21_V_per_m2": -5.62, "asymmetry": 0.16, "Vzz_axis": "at 36° to its shortest bond (to Ru)", "isotope": "191Ir", "quadrupole_coupling_size_MHz": 111, "highest_NQR_line_MHz": 55.7}, "Ir2": {"Vzz_1e21_V_per_m2": -4.68, "asymmetry": 0.5, "Vzz_axis": "at 76° to its shortest bond (to Co)", "isotope": "191Ir", "quadrupole_coupling_size_MHz": 92.3, "highest_NQR_line_MHz": 48.1}, "Ir3": {"Vzz_1e21_V_per_m2": -5.35, "asymmetry": 0.29, "Vzz_axis": "at 69° to its shortest bond (to Co)", "isotope": "191Ir", "quadrupole_coupling_size_MHz": 106, "highest_NQR_line_MHz": 53.5}}}, "structure": {"cell": {"a": 4.608, "b": 4.607, "c": 7.055, "alpha": 71.17, "beta": 71.26, "gamma": 60.05}, "sites": [["Co", "2i", 0.2182, 0.5561, 0.3341], ["Ru", "2i", 0.3349, 0.3345, 0.0018], ["Ir", "1a", 0, 0, 0], ["Ir", "2i", 0.1094, 0.7739, 0.6684], ["Ir", "2i", 0.4433, 0.1121, 0.6672]], "relaxed_in": "r²SCAN", "starting_structure": "a calculated one from the Alexandria database"}, "ground_state": {"method": "r²SCAN", "program": "dft", "energy_above_hull_meV_per_atom": 79, "magnetic_order": "antiferromagnetic"}, "notes_on_the_results": {"notes": ["By Löwdin's projections in the DFT code, Ir1's d orbitals hold 7.85 electrons, and dxy + dx²−y² − (dxz + dyz)/2 − dz² is +0.02, with z along the axis of Vzz; Ir2's d orbitals hold 7.88 electrons, and dxy + dx²−y² − (dxz + dyz)/2 − dz² is +0.01, with z along the axis of Vzz; Ir3's d orbitals hold 7.88 electrons, and dxy + dx²−y² − (dxz + dyz)/2 − dz² is +0.01, with z along the axis of Vzz. These counts move charge from anions to cations, so they compare only between sites with like neighbours, and to about 0.03 electron. A positive imbalance makes Vzz more positive, but uneven p orbitals, which aren't counted, often outweigh it.", "The gradient at Ir1, Ir2 and Ir3 is less sure than the known error says.", "At Co and Ru, a coarser mesh of k-points may change the gradient by up to a quarter, or by 0.04 × 10²¹ V/m² where it is small.", "Where the asymmetry is near 1, Vzz's sign and axis say little."]}, "run_times": {"this_property": ["r²SCAN single point with electric field gradients (18 atoms, 784 k-points, spin-polarised): 3.0 min on 60 vCPUs (Intel Xeon).", "r²SCAN single point with electric field gradients on a coarser k-mesh as a check (18 atoms, 396 k-points, spin-polarised): 6.9 min on 16 vCPUs (Intel Xeon).", "r²SCAN single point (18 atoms, 396 k-points, spin-polarised): 3.9 min on 16 vCPUs (Intel Xeon).", "Together these used 5.8 vCPU-hours."]}}